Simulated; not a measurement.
{"molecule": "Ru(CO)3(PMe3)", "what": "The cross section and rate for the ionisation of tricarbonyl(trimethylphosphine)ruthenium by electrons, with its polarisability, in the gas", "formula": "C6H9O3PRu", "ligands": {"CO": "carbonyl", "PMe3": "trimethylphosphine"}, "about": "Each species is calculated as one molecule in vacuum, in its lowest form found. Molecules are chosen to fill series, and some have never been made.", "series": ["The ions of M(CO)3(PMe3), in the gas", "The ions of Ru(CO)3L (L neutral), in the gas", "The ions of Ru(CO)ₙ(PMe3), in the gas"], "method": {"structure": "The lowest form found of the neutral, a singlet, from starts that the learned potential OrbMol-v2 proposed. It was relaxed in ωB97X-D3(BJ), in PySCF.", "cross_section": "The binary-encounter-Bethe (BEB) model of Kim and Rudd (Phys. Rev. A 50, 3954), a formula with no fitted constant, on the binding and kinetic energies of Hartree–Fock orbitals from PySCF 2.15.1. Those are in def2-TZVP. The level with the largest share (99%) of the orbital that ωB97X-D3(BJ)'s ion lacks is moved to ωB97M-V's vertical ionisation energy, as is any that lies above that, and the others keep Hartree–Fock's energies, which are often too deep. The rates depend strongly on those levels, so they're rougher than the peak. It's the total over all the ions that a collision gives, but leaves out excitation followed by autoionisation. Orbitals of like energies are listed together. Atoms beyond Ne have that basis uncontracted, and SBKJC core potentials, after Huo and Kim (Chem. Phys. Lett. 319, 576). Ionisation from those cores is left out.", "on_G₀W₀'s_levels": "The same sum, on ωB97X-D3(BJ)'s orbitals in that basis, with their binding energies from PySCF's G₀W₀ (density-fitted, by analytic continuation), and with no level moved. Each estimates a band of the photoelectron spectrum, without spin–orbit coupling, though beyond about 20 eV a real band often breaks up into satellites. Levels that DFT puts deeper than 40 eV only keep DFT's energies, and are marked so. A level's make-up is Löwdin's, in the free atoms' orbitals.", "dipole_and_polarisability": "ωB97M-V without its VV10 term, in PySCF, with all electrons in x2c-TZVPPall and diffuse functions. The polarisability is the electronic part alone, from the dipole in small static fields."}, "checks_against_measurements": ["On 1 measured peak cross section of a transition metal's compound, BEB on Hartree–Fock's levels is off by 0.30 Å² (2.0%), but that is too few to judge. BEB on G₀W₀'s levels is off by 9.7%.", "The rates, and the cross sections away from the peak, aren't checked.", "On 23 measured first photoelectron bands of transition metals' compounds (mostly closed shells), G₀W₀ is off by a mean of 0.25 eV (2.6%) and at most 0.7 eV, which passes the limit of 5% that was set beforehand. Their deeper levels aren't checked.", "On 16 measured polarisabilities (of hydrides, halides, three metallocenes and OsO4), ωB97M-V is off by a mean of 0.31 Å³ (3.6%), which passes the limit of 6% that was set beforehand, as do its trends. It had no case like this one, so this counts as unchecked."], "vertical_ionisation_energy_eV": {"ωB97M-V": 7.26, "PBE0-D3(BJ)": 7.38, "r²SCAN-D4": 7.46, "B2GP-PLYP-D3(BJ)": 7.73}, "Hartree–Fock_orbitals_[binding_eV,kinetic_eV,electrons]": [[8.1, 53.2, 2, "moved to the ionisation energy"], [8.6, 56.1, 2], [9.8, 60.0, 2], [10.4, 58.6, 2], [11.1, 29.7, 2], [13.5, 29.5, 4], [15.2, 28.0, 2], [15.7, 28.0, 2], [15.7, 33.4, 2], [16.1, 46.6, 4], [16.2, 39.9, 2], [16.6, 30.5, 2], [16.6, 49.8, 4], [17.0, 40.3, 4], [17.2, 47.3, 6], [17.8, 44.1, 2], [20.4, 26.9, 2], [21.1, 67.8, 4], [21.7, 63.7, 2], [26.2, 33.6, 4], [28.8, 24.6, 2], [40.1, 77.1, 6], [59.1, 59.3, 6], [86.4, 37.1, 2], [307.5, 436.1, 12], [561.2, 794.4, 6]], "BEB_cross_section_Å²": {"8 eV": 0.145, "10 eV": 0.745, "12 eV": 1.77, "15 eV": 3.56, "20 eV": 8.03, "30 eV": 15.9, "50 eV": 22.9, "70 eV": 24.8, "100 eV": 24.6, "200 eV": 20.2, "500 eV": 12.2, "1000 eV": 7.48}, "its_peak": {"eV": 82, "Å²": 25.0}, "BEB_rate_coefficient_for_Maxwellian_electrons_m³_per_s": {"kT = 2 eV": {"value": 9.9e-16, "with_the_methods'_highest_and_lowest_ionisation_energies": [8.4e-16, 9.9e-16]}, "kT = 3 eV": {"value": 5.9e-15, "with_the_methods'_highest_and_lowest_ionisation_energies": [5.4e-15, 5.9e-15]}, "kT = 5 eV": {"value": 3.3e-14, "with_the_methods'_highest_and_lowest_ionisation_energies": [3.1e-14, 3.3e-14]}, "kT = 10 eV": {"value": 1.6e-13, "with_the_methods'_highest_and_lowest_ionisation_energies": [1.6e-13, 1.6e-13]}}, "on_G₀W₀'s_levels": {"G₀W₀_levels_[binding_eV,kinetic_eV,electrons,make-up]": [[7.4, 56.0, 4, "64% Ru 4d"], [8.2, 60.2, 2, "80% Ru 4d"], [9.1, 59.7, 2, "70% Ru 4d, 20% O 2p"], [10.3, 31.6, 2, "46% P 3p"], [12.6, 30.1, 4, "59% C 2p"], [14.0, 40.6, 4, "44% C 2p, 22% H 1s"], [14.6, 34.8, 4, "50% C 2p, 26% H 1s"], [14.7, 49.4, 6, "54% O 2p, 33% C 2p"], [14.9, 43.0, 4, "39% C 2p, 28% O 2p"], [15.1, 47.6, 2, "34% C 2p, 33% O 2p"], [15.3, 48.9, 2, "40% O 2p, 31% C 2p"], [15.5, 40.8, 6, "41% C 2p, 35% O 2p"], [16.0, 29.8, 2, "47% C 2p, 21% H 1s"], [17.9, 66.2, 4, "44% O 2p, 22% C 2s"], [18.4, 53.1, 2, "34% O 2p"], [18.6, 38.3, 2, "25% C 2p"], [23.1, 34.4, 4, "52% C 2s, 35% H 1s"], [25.0, 24.2, 2, "40% C 2s, 24% P 3s"], [33.4, 77.9, 4, "58% O 2s"], [34.2, 78.7, 2, "58% O 2s"], [52.4, 59.8, 6, "98% Ru 4p", "DFT's"], [75.8, 37.4, 2, "94% Ru 4s", "DFT's"], [281.3, 435.4, 12, "99% C 1s", "DFT's"], [524.5, 793.7, 6, "100% O 1s", "DFT's"]], "BEB_cross_section_Å²": {"8 eV": 0.226, "10 eV": 1.32, "12 eV": 2.7, "15 eV": 5.06, "20 eV": 11.2, "30 eV": 20.2, "50 eV": 27.6, "70 eV": 29.4, "100 eV": 28.9, "200 eV": 23.4, "500 eV": 13.9, "1000 eV": 8.51}, "its_peak": {"eV": 77, "Å²": 29.5}, "BEB_rate_coefficient_for_Maxwellian_electrons_m³_per_s": {"kT = 2 eV": 1.5e-15, "kT = 3 eV": 8.7e-15, "kT = 5 eV": 4.5e-14, "kT = 10 eV": 2.1e-13}, "agreement": "Its first level, at 7.31 eV, is 1% above ωB97M-V's vertical ionisation energy without its spin–orbit shift. Its peak is 18% above that on Hartree–Fock's levels, and its rate at kT = 3 eV is 48% above theirs."}, "in_ωB97M-V": {"dipole_moment_D": 5.46, "mean_polarisability_Å³": 22.5}, "atoms_in_ωB97X-D3(BJ)_Å": "Ru 0.000 0.000 0.000; C -1.176 1.411 0.430; O -2.040 2.095 0.772; C -0.409 0.086 -1.878; O -0.623 0.147 -2.999; C -0.178 -1.877 0.061; O -0.502 -2.976 0.204; C -0.695 -0.534 3.379; P 0.638 -0.054 2.244; C 1.979 -1.211 2.655; C 1.227 1.525 2.926; H -1.059 -1.534 3.101; H -1.529 0.174 3.272; H -0.350 -0.544 4.425; H 1.664 -2.232 2.396; H 2.868 -0.965 2.056; H 2.237 -1.167 3.725; H 2.085 1.879 2.336; H 1.528 1.422 3.980; H 0.424 2.272 2.845", "run_times": ["ωB97X-D3(BJ) relaxations of a neutral species, with its vibrations, and its single points in four functionals and with spin–orbit coupling, and its ions at that structure, its Hartree–Fock orbitals and its dipole in small fields, in PySCF (20 atoms): 1,545 s on 16 vCPUs (AMD EPYC).", "ωB97X-D3(BJ) single points of a neutral and its cation, with the neutral's Hartree–Fock orbitals and G0W0 levels, in PySCF (20 atoms): 368 s on 16 vCPUs (Intel Xeon)."]}